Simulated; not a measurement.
{"formula": "Ba5Mg4Zn", "space_group": "P4/mmm", "property": "relaxed structure and formation energy", "method": {"name": "r²SCAN", "program": "dft", "known_error": "On alloys and other crystals with few anions or none in our tests, it missed measured formation enthalpies by 0.05 eV per atom and volumes by 1.5% on average. Its competing phases and elements may have used any of our builds. Put on one zero, their energies agreed within 0.13 meV per atom in nine of ten, but about one magnetic run in fifty ended in another state."}, "notes": ["A learned potential took the relaxation's first steps, and DFT finished it. No distortion of lower symmetry was looked for, except any that an order of spins or orbitals brings, so the crystal may be unstable against one.", "The hull is built from a list of measured and predicted phases of these elements, in the same method. Most of those were relaxed by a learned potential and then loosely by DFT, which in a few left the potential's cell as it was.", "The states at the Fermi level are averaged over about 0.1 eV.", "A label such as Ba1 counts that element's sites, in the structure's order.", "The formation energy is relative to bcc Ba, hcp Mg and hcp Zn.", "Our list of phases has no other structure of this formula, so none was compared."], "values": {"formation_energy_eV_per_atom": -0.07, "energy_above_hull_meV_per_atom": 33, "cohesive_energy_eV_per_atom": 1.92, "band_gap_eV": 0.0, "states_at_fermi_level_per_eV_per_atom": 0.76, "unenhanced_sommerfeld_coefficient_mJ_per_K2_per_mol_of_atoms": 1.79, "density_g_per_cm3": 3.51, "volume_Å3_per_atom": 40.2, "magnetic_order": "none", "dimensions_of_bonding": 3, "is_polar": false, "nearest_neighbours_Å": {"Ba–Zn": 3.59, "Ba–Mg": 3.76}, "neighbours": {"Ba1": "8 Mg at 3.78 Å and 4 Ba at 4.27 Å", "Ba2": "8 Mg (4 at 3.76 and 4 at 3.77 Å) and 4 Ba at 4.27 Å", "Ba3": "4 Zn at 3.59 Å, 4 Mg at 3.80 Å and 5 Ba (1 at 3.89 and 4 at 4.27 Å)", "Mg1": "8 Ba (4 at 3.77 and 4 at 3.78 Å)", "Mg2": "8 Ba (4 at 3.76 and 4 at 3.80 Å)", "Zn": "8 Ba at 3.59 Å [cube]"}, "lowest_mixture_of_other_formulas": [{"formula": "BaMg2", "space_group": "P6_3/mmc", "share_of_atoms": 0.6, "formation_energy_eV_per_atom": -0.097, "structure_is_from": "the Materials Project"}, {"formula": "Ba2Zn", "space_group": "I4/mmm", "share_of_atoms": 0.3, "formation_energy_eV_per_atom": -0.149, "structure_is_from": "the Materials Project"}, {"formula": "Ba", "share_of_atoms": 0.1}], "energy_above_that_mixture_meV_per_atom": 33}, "structure": {"cell": {"a": 4.272, "c": 22.028}, "sites": [["Ba", "1a", 0, 0, 0], ["Ba", "2g", 0, 0, 0.2048], ["Ba", "2g", 0, 0, 0.4118], ["Mg", "2h", 0.5, 0.5, 0.1028], ["Mg", "2h", 0.5, 0.5, 0.3068], ["Zn", "1d", 0.5, 0.5, 0.5]], "relaxed_in": "r²SCAN", "before_relaxation": {"source": "a calculated one from the Alexandria database", "space_group": "P4/mmm", "cell": {"a": 4.273, "c": 21.954}, "sites": [["Ba", "1a", 0, 0, 0], ["Ba", "2g", 0, 0, 0.2042], ["Ba", "2g", 0, 0, 0.4099], ["Mg", "2h", 0.5, 0.5, 0.1026], ["Mg", "2h", 0.5, 0.5, 0.3054], ["Zn", "1d", 0.5, 0.5, 0.5]]}}, "notes_on_the_results": {"notes": ["The relaxed crystal is itself among the listed phases, one from Alexandria.", "No lower state came from starting with parallel or opposed spins."]}, "run_times": {"relaxation_and_ground_state": ["The learned potential PET-MAD, first guess at the structure, which DFT may not use (10 atoms): 12 s on 4 vCPUs (AMD EPYC).", "r²SCAN single point, 8 runs (10 atoms): from 11 s (100 k-points, light settings) to 36 s (98 k-points, spin-polarised, light settings) on 4 vCPUs (AMD EPYC), summing to 3.3 min.", "r²SCAN single point, 2 runs (20 atoms, spin-polarised, light settings): 14 s (50 k-points) and 16 s (49 k-points) on 16 vCPUs (AMD EPYC).", "r²SCAN relaxation, 2 runs (10 atoms): 10 s (98 k-points, 5 steps) and 13 s (256 k-points, 4 steps) on 16 vCPUs (AMD EPYC).", "r²SCAN single point with band energies (10 atoms, 128 k-points, bands at 75 k-points): 12 s on 16 vCPUs (AMD EPYC).", "Together these used 31 vCPU-minutes."]}}